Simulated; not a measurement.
{"formula": "ZrNiAl3", "space_group": "P2_1/m", "property": "electric field gradients and quadrupole couplings", "method": {"name": "r²SCAN", "program": "our DFT code", "known_error": "In our tests on 74 crystals, 83 quadrupole couplings of various elements lay typically 10% from the measured ones, and within 25% four times in five, though small ones can be far off."}, "notes": ["The gradients are for atoms at rest. Vzz is the tensor's principal value of largest size. A coupling is the size of eQVzz/h, for the isotope's tabulated quadrupole moment Q (Stone, IAEA, INDC(NDS)-0833, 2021). A site's number counts its element's sites in the structure's order.", "The gradient at Ni is less sure than the known error says. In our repeats of gradients over 0.3 × 10²¹ V/m² that passed our other checks, our DFT code's and VASP's sizes differed by over a quarter at 17 of 48 sites of Ni and 12 of 44 of Ir, against 4% of all others."], "caution": "Some of these results are doubtful; see the notes after them.", "values": {"sites": {"Zr": {"Vzz_1e21_V_per_m2": 5.77, "asymmetry": 0.06, "isotope": "91Zr", "quadrupole_coupling_size_MHz": 24.6, "highest_NQR_line_MHz": 7.36}, "Ni": {"Vzz_1e21_V_per_m2": 2.91, "asymmetry": 0.36, "isotope": "61Ni", "quadrupole_coupling_size_MHz": 11.4, "highest_NQR_line_MHz": 5.83}, "Al1": {"Vzz_1e21_V_per_m2": 1.56, "asymmetry": 0.66, "Vzz_axis": "at 43° to its shortest bond (to Ni)", "isotope": "27Al", "quadrupole_coupling_size_MHz": 5.54, "highest_NQR_line_MHz": 1.55}, "Al2": {"Vzz_1e21_V_per_m2": 2.17, "asymmetry": 0.55, "Vzz_axis": "along c", "isotope": "27Al", "quadrupole_coupling_size_MHz": 7.68, "highest_NQR_line_MHz": 2.19}, "Al3": {"Vzz_1e21_V_per_m2": -2.65, "asymmetry": 0.04, "Vzz_axis": "towards a neighbouring Ni", "isotope": "27Al", "quadrupole_coupling_size_MHz": 9.4, "highest_NQR_line_MHz": 2.82}}}, "structure": {"cell": {"a": 6.456, "b": 3.928, "c": 6.435, "beta": 104.36}, "sites": [["Zr", "2e", 0.1726, 0.25, 0.1916], ["Ni", "2e", 0.7411, 0.25, 0.4486], ["Al", "2e", 0.0905, 0.25, 0.6688], ["Al", "2e", 0.4846, 0.25, 0.648], ["Al", "2e", 0.6568, 0.25, 0.0768]], "relaxed_in": "r²SCAN", "starting_structure": "a calculated one from the Alexandria database"}, "ground_state": {"method": "r²SCAN", "program": "our DFT code", "energy_above_hull_meV_per_atom": 66, "magnetic_order": "none"}, "notes_on_the_results": {"notes": ["By Löwdin's projections, Al1's p orbital along the axis of Vzz holds 0.76 electrons, and the two across it 0.82 each on average; Al2's p orbital along the axis of Vzz holds 0.70 electrons, and the two across it 0.82 each on average; Al3's p orbital along the axis of Vzz holds 0.85 electrons, and the two across it 0.74 each on average. These counts move charge from anions to cations, so they compare only between sites with like neighbours, and to about 0.03 electron. In our tests an imbalance of under 0.2 electron followed the gradient poorly.", "At Zr and Ni, a coarser mesh of k-points may change the gradient by up to a quarter, or by 0.04 × 10²¹ V/m² where it is small.", "The remaining notes are on the crystal's structure and ground state.", "Another structure of this formula, one from Alexandria in space group Pnma, lies 22 meV per atom below the crystal."]}, "run_times": {"this_property": ["Our DFT code, r²SCAN single point with electric field gradients, 2 runs (10 atoms): 14 s (1,152 k-points) and 37 s (2,560 k-points) on 16 vCPUs (Intel Xeon).", "Our DFT code, r²SCAN single point (10 atoms, 560 k-points): 22 s on 16 vCPUs (Intel Xeon).", "Together these used 19 vCPU-minutes."]}}